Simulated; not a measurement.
{"formula": "LaPdZnAl2", "space_group": "Imm2", "property": "relaxed structure and formation energy", "method": {"name": "r²SCAN", "program": "dft", "known_error": "On alloys and other crystals with few anions or none in our tests, it missed measured formation enthalpies by 0.05 eV per atom and volumes by 1.5% on average. Its competing phases and elements may have used any of our builds. Put on one zero, their energies agreed within 0.13 meV per atom in nine of ten, but about one magnetic run in fifty ended in another state."}, "notes": ["A learned potential took the relaxation's first steps, and DFT finished it. No distortion of lower symmetry was looked for, except any that an order of spins or orbitals brings, so the crystal may be unstable against one.", "The hull is built from a list of measured and predicted phases of these elements, in the same method. Most of those were relaxed by a learned potential and then loosely by DFT, which in a few left the potential's cell as it was.", "In our tests the cohesive energies of 22 transition metals missed by 0.4 eV per atom on average, and a compound carries its elements' errors in proportion.", "The states at the Fermi level are averaged over about 0.1 eV.", "A label such as Al1 counts that element's sites, in the structure's order.", "Our list of phases has no other structure of this formula, so none was compared."], "values": {"formation_energy_eV_per_atom": -0.631, "energy_above_hull_meV_per_atom": 82, "cohesive_energy_eV_per_atom": 3.97, "band_gap_eV": 0.0, "states_at_fermi_level_per_eV_per_atom": 0.55, "unenhanced_sommerfeld_coefficient_mJ_per_K2_per_mol_of_atoms": 1.3, "density_g_per_cm3": 5.99, "volume_Å3_per_atom": 20.23, "magnetic_order": "none", "dimensions_of_bonding": 3, "is_polar": true, "nearest_neighbours_Å": {"Pd–Al": 2.47, "Pd–Zn": 2.59, "La–Al": 3.28}, "neighbours": {"La": "8 Al (4 at 3.28, 2 at 3.43 and 2 at 3.45 Å), 4 Pd at 3.37 Å and 4 Zn (2 at 3.38 and 2 at 3.50 Å)", "Pd": "3 Al (1 at 2.47 and 2 at 2.52 Å), 2 Zn at 2.59 Å and 4 La at 3.37 Å", "Zn": "2 Pd at 2.59 Å, 6 Al (2 at 2.62 and 4 at 3.08 Å) and 4 La (2 at 3.38 and 2 at 3.50 Å) [distorted cuboctahedron]", "Al1": "1 Pd at 2.47 Å, 2 Zn at 2.62 Å, 2 Al at 2.69 Å and 4 La at 3.28 Å", "Al2": "2 Pd at 2.52 Å, 2 Al at 2.69 Å, 4 Zn at 3.08 Å and 4 La (2 at 3.43 and 2 at 3.45 Å) [distorted cuboctahedron]"}, "lowest_mixture_of_other_formulas": [{"formula": "LaPd2Al3", "space_group": "P6/mmm", "share_of_atoms": 0.6, "formation_energy_eV_per_atom": -0.877, "structure_is_from": "the Materials Project"}, {"formula": "LaZn2Al2", "space_group": "I4/mmm", "share_of_atoms": 0.25, "formation_energy_eV_per_atom": -0.507, "structure_is_from": "the Materials Project"}, {"formula": "LaZn2", "space_group": "Imma", "share_of_atoms": 0.15, "formation_energy_eV_per_atom": -0.4, "structure_is_from": "the Materials Project"}], "energy_above_that_mixture_meV_per_atom": 82}, "structure": {"cell": {"a": 4.341, "b": 4.38, "c": 10.638}, "sites": [["La", "2a", 0, 0, 0], ["Pd", "2a", 0, 0, 0.3716], ["Zn", "2b", 0, 0.5, 0.2424], ["Al", "2a", 0, 0, 0.6041], ["Al", "2b", 0, 0.5, 0.7515]], "relaxed_in": "r²SCAN", "before_relaxation": {"source": "a calculated one from the Alexandria database", "space_group": "Imm2", "cell": {"a": 4.326, "b": 4.394, "c": 10.757}, "sites": [["La", "2a", 0, 0, 0], ["Pd", "2a", 0, 0, 0.375], ["Zn", "2b", 0, 0.5, 0.2445], ["Al", "2a", 0, 0, 0.6056], ["Al", "2b", 0, 0.5, 0.7513]]}}, "notes_on_the_results": {"notes": ["The formation energy is relative to double hcp La, fcc Pd (ferromagnetic in r²SCAN, unlike the real metal; the moments lower that metal by about 10 meV per Pd atom), hcp Zn and fcc Al.", "No lower state came from starting with parallel or opposed spins."]}, "run_times": {"relaxation_and_ground_state": ["The learned potential PET-MAD, first guess at the structure, which DFT may not use (5 atoms): 10 s on 4 vCPUs (Intel Xeon).", "r²SCAN single point, 10 runs: from 9 s (5 atoms, 320 k-points, light settings) to 33 s (10 atoms, 160 k-points, spin-polarised, light settings) on 4 vCPUs (AMD EPYC), summing to 2.6 min.", "r²SCAN single point, 3 runs (10 atoms, spin-polarised, light settings): from 13 s (216 k-points) to 13 s (240 k-points) on 16 vCPUs (AMD EPYC), summing to 39 s.", "r²SCAN relaxation (5 atoms, 432 k-points, 5 steps): 23 s on 4 vCPUs (AMD EPYC).", "r²SCAN single point with band energies (5 atoms, 480 k-points, bands at 348 k-points): 24 s on 4 vCPUs (AMD EPYC).", "Together these used 25 vCPU-minutes."]}}